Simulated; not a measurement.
{"formula": "Hf3FeAl3Ge2", "space_group": "P-62m", "property": "electric field gradients and quadrupole couplings", "method": {"name": "r²SCAN", "program": "dft", "known_error": "In our tests on 74 crystals, none a known magnet or with a U, 83 quadrupole couplings lay typically 10% from the measured ones, but small ones can be far off, and in four salts with nearly degenerate d orbitals Fe's Mössbauer splittings were mostly 1.6 to 3 times too large."}, "notes": ["The gradients are for atoms at rest. Vzz is the tensor's principal value of largest size. A coupling is the size of eQVzz/h, for the isotope's tabulated quadrupole moment Q (Stone, IAEA, INDC(NDS)-0833, 2021).", "Spin–orbit coupling is left out, which can move the gradients at and beside Hf. In our tests it moved some heavy elements' by next to nothing, and Bi's in Bi₂Se₃ by over half.", "The remaining notes are on the crystal's structure and ground state.", "r²SCAN puts the magnetic metals Cr, Fe and Co too low in energy beside many of their compounds, so one that has been made can seem unstable, most of all where that element is among its competing phases.", "r²SCAN can give a metal moments that are too large, or that the real one lacks, and can choose the wrong order."], "caution": "Some of these results are doubtful; see the notes after them.", "structure": {"cell": {"a": 6.621, "c": 3.914}, "sites": [["Hf", "3f", 0.3933, 0, 0], ["Fe", "1a", 0, 0, 0], ["Al", "3g", 0.7675, 0, 0.5], ["Ge", "2d", "1/3", "2/3", 0.5]], "relaxed_in": "r²SCAN", "starting_structure": "a calculated one from the Alexandria database"}, "values": {"sites": {"Hf": {"Vzz_1e21_V_per_m2": -10.7, "asymmetry": 0.21, "isotope": "177Hf", "quadrupole_coupling_size_MHz": 872, "highest_NQR_line_MHz": 186}, "Fe": {"Vzz_1e21_V_per_m2": -0.15, "asymmetry": 0.0}, "Al": {"Vzz_1e21_V_per_m2": -2.63, "asymmetry": 0.01, "Vzz_axis": "along c", "isotope": "27Al", "quadrupole_coupling_size_MHz": 9.31, "highest_NQR_line_MHz": 2.79}, "Ge": {"Vzz_1e21_V_per_m2": -4.52, "asymmetry": 0.0, "isotope": "73Ge", "quadrupole_coupling_size_MHz": 21.4, "highest_NQR_line_MHz": 3.57}}}, "ground_state": {"method": "r²SCAN", "program": "dft", "energy_above_hull_meV_per_atom": 38, "magnetic_order": "antiferromagnetic", "kind_of_order_is_decided_in_this_method": false}, "notes_on_the_results": {"notes": ["By Löwdin's projections, Al's p orbital along the axis of Vzz holds 0.92 electrons, and the two across it 0.70 each on average. These counts move charge from anions to cations, so they compare only between sites with like neighbours, and to about 0.03 electron. In our tests such counts followed large changes of a gradient, but not always those of about 10%.", "At Hf, Fe and Ge, a coarser mesh of k-points may change the gradient by up to a quarter, or by 0.04 × 10²¹ V/m² where it is small.", "The gradients are those of the magnetic state, whose order, uneven filling of the orbitals or slight distortion can give a site a gradient or an asymmetry that the structure's symmetry forbids. Where it makes a site's atoms differ, the largest is given. Vzz runs from −4.52 to −4.31 at Ge. An NQR line leaves out the hyperfine field of that order, which would split it.", "The remaining notes are on the crystal's structure and ground state.", "The magnetic order is undecided, since the lowest states are too close to rank with confidence."]}, "run_times": {"this_property": ["r²SCAN single point with electric field gradients, 2 runs (36 atoms, spin-polarised): 2.5 min (147 k-points) and 3.4 min (256 k-points) on 16 vCPUs (AMD EPYC).", "r²SCAN single point (36 atoms, 256 k-points, spin-polarised): 5.2 min on 16 vCPUs (AMD EPYC).", "Together these used 3.0 vCPU-hours."]}}